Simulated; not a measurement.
{"molecule": "Rh(OMe)3", "what": "How trimethoxorhodium ionises, takes up an electron and breaks into ions, in the gas", "formula": "C3H9O3Rh", "ligands": {"OMe": "methoxo"}, "about": "Each species is calculated as one molecule in vacuum, in its lowest form found. Molecules are chosen to fill series, and some have never been made.", "series": ["The ions of M(OMe)3, in the gas", "The ions of RhX3, in the gas", "The ions of Rh(OMe)ₙ, in the gas", "Ions by the loss of OMe from M(OMe)3, in the gas", "Ions by the loss of X from RhX3, in the gas", "Ions by the loss of OMe from Rh(OMe)ₙ, in the gas"], "method": {"program": "PySCF 2.15.1, with density fitting. Our own code converges most of its orbitals, by direct minimisation, moves the atoms, and does some of its sums in a faster order.", "structures": "Relaxed in ωB97X-D3(BJ) and def2-TZVP (def2-SVP on C and H past 12 atoms), with core potentials beyond Kr, and with diffuse s and p functions for an anion. Differences of its forces gave the harmonic vibrations. Hirshfeld's charges and spins rest on spherical, spin-restricted Hartree–Fock atoms in their ground configurations, with fractional fillings.", "search": "A neutral's shapes, conformers and spins were searched with the learned potential OrbMol-v2, and then with DFT. Each ion was relaxed in its likely spins, first in def2-SVP, from the neutral's structure, from forms that the potential proposed and, with up to 8 atoms, from stretched and bent ones. It's the lowest form that any start reached, even if its bonds changed. Other isomers weren't searched for, and may lie lower. For Rh(OMe)3⁻ and Rh(OMe)2, a low form with other bonds that the search had passed over was then tried in ωB97M-V. Whatever its spin, such a further form is given only if, with the shared terms, it's over 0.05 eV below the first in ωB97M-V, and below it in another functional too.", "energies": "Differences of single points on those structures, with all electrons and scalar relativity (X2C), in x2c-TZVPPall with diffuse s, p and d functions (on H, x2c-TZVPall with a diffuse s). Each electronic state is the lowest found in ωB97X-D3(BJ), and the other methods start from it. Open shells are unrestricted, and so is a singlet where that was found to lower it. The main method is ωB97M-V, whose VV10 term is added after convergence, and B2GP-PLYP is a double hybrid. Each species has the spin that is lowest in ωB97M-V, unless all three other functionals put another lower. PBE0, and r²SCAN more so, tend to spread a hole or an extra electron too widely, which makes such ions too stable. An anion counts only if it holds its electron, in ωB97M-V and at its own structure, since the energy of one that doesn't depends on the basis.", "CCSD(T)": "On BHandHLYP's determinant of the same state, in x2c-QZVPPall with diffuse s to f functions (on H, x2c-TZVPPall with diffuse s and p). The empty orbitals are cut to the natural ones with fillings over about 10⁻⁴, and MP2 adds the rest. The valence is correlated, with the outer core of groups 1 to 12 and the filled d shell of groups 13 and 14. It isn't extrapolated to a complete basis.", "shared_terms": "Every method's value includes the same spin–orbit shift, from two-component X2C with Boettger's screening, in a split-valence basis, with 30% exact and 70% non-collinear Slater exchange, whose spin part is scaled where a transition metal's spin would otherwise change. In tests that scaling itself lowered a state by up to 0.14 eV (2% of an ionisation energy), and which states had it isn't recorded. The shift can also miss much of a degenerate level's lowering, which matters most in small radicals of heavy metals. Adiabatic values and thresholds are for 0 K, with the same unscaled zero-point energies. Vertical ones have none. An affinity is positive where the anion lies below the neutral.", "neutrals_whose_search_was_refined_in_PBE0-D3(BJ)_in_dft": ["OCH3"]}, "checks_against_measurements": ["On 24 measured vertical ionisation energies of transition metals' compounds (d⁰ and d¹⁰ halides and oxides, metallocenes and two carbonyls), ωB97M-V is off by a mean of 0.22 eV (2.3%), which passes the limit of 5% that was set beforehand, as do its trends. It had no case like this one, so this counts as unchecked.", "On 23 measured adiabatic ionisation energies of transition metals' compounds (small oxides, carbonyls, Cp compounds and three monofluorides), ωB97M-V is off by a mean of 0.22 eV (2.9%), which passes the limit of 5% that was set beforehand, as do its trends. It had no case like this one, so this counts as unchecked.", "On 36 measured adiabatic electron affinities of transition metals' compounds (mostly oxides and carbonyls, with only two halides), ωB97M-V is off by a mean of 0.20 eV (9.8%), which passes the limit of 12% that was set beforehand, as do its trends. It had no case like this one, so this counts as unchecked.", "On 14 measured vertical detachment energies (two thirds of them of metal halides' closed-shell anions), ωB97M-V is off by a mean of 0.13 eV (2.7%), but that is too few to judge. It gave no value for 1 more. Its mean signed error is -2.0%, and its largest is 0.22 eV. Its differences between related molecules are 17% off, and 5 of the 5 that are clearly not zero have the right sign. The other methods' mean errors are PBE0-D3(BJ) 11.1% on 14, r²SCAN-D4 15.0% on 14, B2GP-PLYP-D3(BJ) 5.4% on 14, CCSD(T) 1.2% on 14.", "On 16 measured thresholds of dissociative ionisation (of halomethanes, three hydrides and three carbonyls), ωB97M-V is off by a mean of 0.25 eV (2.1%), which passes the limit of 3% that was set beforehand, as do its trends. It had no case like this one, so this counts as unchecked.", "Vertical affinities and the other thresholds have no check of their own."], "check_of_the_search": "120 of these molecules, of up to 25 atoms, were drawn at random and calculated again from other starts, with twice the search. Of 63 main-group ones, 59 kept their ionisation energies and adiabatic affinity within 0.05 eV (about 0.5% of an ionisation energy), and in 1 a value changed by over 0.2 eV or only one search found the ion. Of 57 with a transition metal, 54 kept their ionisation energies and adiabatic affinity within 0.05 eV (about 0.5% of an ionisation energy), and in none a value changed by over 0.2 eV or only one search found the ion.", "check_in_a_second_code": "Psi4 1.11 repeated ωB97M-V's single points for 56 small molecules drawn at random, from its own first guess and with no search for the electronic state. Of 99 adiabatic ionisation energies and affinities, 88 agree within 0.02 eV (about 0.2% of an ionisation energy, or 1% of an affinity), and 9 differ by over 0.1 eV. In 8 of those Psi4's total energies are the higher, as they would be if it stopped in a higher state. The median difference is 0.3 meV. ", "doubts": ["Some of these results are doubtful; see the notes after them."], "ionisation": {"vertical_ionisation_energy": {"eV": {"ωB97M-V": 8.66, "PBE0-D3(BJ)": 8.33, "r²SCAN-D4": 8.03, "B2GP-PLYP-D3(BJ)": 8.34, "CCSD(T)": 8.51}, "agreement": "They agree on its sign, and span 0.63 eV (7% of ωB97M-V's).", "of_which_eV": {"spin–orbit": -0.06}}, "adiabatic_ionisation_energy": {"eV": {"ωB97M-V": 8.19, "PBE0-D3(BJ)": 7.9, "r²SCAN-D4": 7.6, "B2GP-PLYP-D3(BJ)": 7.8, "CCSD(T)": 8.06}, "agreement": "They agree on its sign, and span 0.59 eV (7% of ωB97M-V's).", "of_which_eV": {"zero-point": 0.0, "spin–orbit": 0.0}}, "the_ion's_relaxation_from_the_neutral's_structure_in_ωB97M-V_eV": -0.53, "the_orbital_that_is_emptied_in_ωB97M-V": {"percent_on": {"Rh 4d": 72, "O 2p": 11, "Rh 5s": 11}, "rms_radius_Å": 1.4, "without_that_electron_it_is_a": "doublet"}}, "attachment": {"vertical_electron_affinity": {"eV": {"ωB97M-V": 0.82, "PBE0-D3(BJ)": 0.68, "r²SCAN-D4": 0.49, "B2GP-PLYP-D3(BJ)": 0.53, "CCSD(T)": 0.67}, "agreement": "They agree on its sign, and span 0.33 eV (40% of ωB97M-V's).", "of_which_eV": {"spin–orbit": 0.06}}, "adiabatic_electron_affinity": {"eV": {"ωB97M-V": 2.08, "PBE0-D3(BJ)": 1.8, "r²SCAN-D4": 1.6, "B2GP-PLYP-D3(BJ)": 1.65, "CCSD(T)": 1.8}, "agreement": "They agree on its sign, and span 0.48 eV (23% of ωB97M-V's).", "of_which_eV": {"zero-point": 0.08, "spin–orbit": 0.02}}, "anion's_vertical_detachment_energy": {"eV": {"ωB97M-V": 2.83, "PBE0-D3(BJ)": 2.48, "r²SCAN-D4": 2.19, "B2GP-PLYP-D3(BJ)": 2.63, "CCSD(T)": 2.67}, "agreement": "They agree on its sign, and span 0.64 eV (23% of ωB97M-V's).", "of_which_eV": {"spin–orbit": -0.01}}, "the_ion's_relaxation_from_the_neutral's_structure_in_ωB97M-V_eV": -1.23, "the_extra_electron's_orbital_in_the_relaxed_anion_in_ωB97M-V": {"percent_on": {"Rh 4d": 73, "O 2p": 17, "Rh 5s": 4}, "rms_radius_Å": 1.4, "without_that_electron_it_is_a": "triplet"}}, "breaking": {"a_threshold_is": "The least energy that an electron has to bring, for two parts at rest in their lowest forms. An ion can appear later than that, since no barrier or rate of breaking is calculated, and attachment happens only at the molecule's resonances, which aren't calculated either. A negative threshold means that the step gives out energy. To break a bond into neutrals or an ion pair, an electron usually has to excite the molecule first, which can take several eV more than the energy given. Only the breaks that are listed were calculated, and another, such as one within a ligand or the loss of H2 or HX, may need less.", "breaks": [{"parts": [{"species": "Rh(OMe)2", "name": "dimethoxorhodium", "spins": {"Rh(OMe)2": "doublet", "Rh(OMe)2⁺": "singlet", "Rh(OMe)2⁻": "triplet"}, "in_ωB97M-V_eV": {"adiabatic ionisation energy, to Rh(OMe)2⁺ (rearranged)": 6.99, "adiabatic electron affinity, to Rh(OMe)2⁻ (rearranged)": 1.77}, "notes": ["Rh(OMe)2 has 2 further Rh–C contacts at a bonding distance (2.25 Å) and 2 further Rh–H contacts at a bonding distance (1.78 Å).", "Rh(OMe)2⁺ has 2 stretched or broken C–H bonds (2.49, 3.03 Å).", "In the search's def2-SVP, the lowest form with the neutral's bonds is a singlet 1.4 eV higher, which may not be a minimum.", "Rh(OMe)2⁻ has 2 stretched or broken Rh–H bonds (3.27, 3.29 Å).", "In the search's def2-SVP, the lowest form with the neutral's bonds is a singlet 0.6 eV higher, which may not be a minimum."]}, {"species": "OCH3", "name": "methoxy radical", "spins": {"OCH3": "doublet", "OCH3⁺": "singlet", "OCH3⁻": "singlet"}, "in_ωB97M-V_eV": {"adiabatic ionisation energy, to OCH3⁺ (rearranged)": 7.17, "adiabatic electron affinity": 1.46}, "notes": ["OCH3⁺ has 1 stretched or broken C–H bond (1.89 Å) and 1 new O–H contact at a bonding distance (0.98 Å).", "In the search's def2-SVP, the lowest form with the neutral's bonds is a triplet 3.5 eV higher, which may not be a minimum."]}], "thresholds": [{"bond dissociation energy at 0 K": "Rh(OMe)3 → Rh(OMe)2 + OCH3", "eV": {"ωB97M-V": 2.02, "PBE0-D3(BJ)": 2.09, "r²SCAN-D4": 2.37, "B2GP-PLYP-D3(BJ)": 2.48, "CCSD(T)": 2.38}, "agreement": "They agree on its sign, and span 0.46 eV (23% of ωB97M-V's).", "of_which_eV": {"zero-point": -0.22, "spin–orbit": 0.0}}, {"dissociative ionisation": "e⁻ + Rh(OMe)3 → Rh(OMe)2⁺ (rearranged) + OCH3 + 2 e⁻", "eV": {"ωB97M-V": 9.01, "PBE0-D3(BJ)": 9.31, "r²SCAN-D4": 9.48, "B2GP-PLYP-D3(BJ)": 9.33, "CCSD(T)": 9.32}, "agreement": "They agree on its sign, and span 0.47 eV (5% of ωB97M-V's).", "of_which_eV": {"zero-point": -0.34, "spin–orbit": 0.02}, "dissociation_energy_of_Rh(OMe)3⁺_into_these_in_ωB97M-V_eV": 0.83}, {"dissociative ionisation": "e⁻ + Rh(OMe)3 → Rh(OMe)2 + OCH3⁺ (rearranged) + 2 e⁻", "eV": {"ωB97M-V": 9.2, "PBE0-D3(BJ)": 9.46, "r²SCAN-D4": 9.81, "B2GP-PLYP-D3(BJ)": 9.65, "CCSD(T)": 9.52}, "agreement": "They agree on its sign, and span 0.61 eV (7% of ωB97M-V's).", "of_which_eV": {"zero-point": -0.11, "spin–orbit": 0.01}, "dissociation_energy_of_Rh(OMe)3⁺_into_these_in_ωB97M-V_eV": 1.01}, {"dissociative attachment": "e⁻ + Rh(OMe)3 → Rh(OMe)2⁻ (rearranged) + OCH3", "eV": {"ωB97M-V": 0.25, "PBE0-D3(BJ)": 0.45, "r²SCAN-D4": 0.85, "B2GP-PLYP-D3(BJ)": 0.69, "CCSD(T)": 0.66}, "agreement": "They agree on its sign, and span 0.60 eV (240% of ωB97M-V's).", "of_which_eV": {"zero-point": -0.25, "spin–orbit": -0.02}, "dissociation_energy_of_Rh(OMe)3⁻_into_these_in_ωB97M-V_eV": 2.33}, {"dissociative attachment": "e⁻ + Rh(OMe)3 → Rh(OMe)2 + OCH3⁻", "eV": {"ωB97M-V": 0.56, "PBE0-D3(BJ)": 0.72, "r²SCAN-D4": 0.98, "B2GP-PLYP-D3(BJ)": 0.98, "CCSD(T)": 0.84}, "agreement": "They agree on its sign, and span 0.42 eV (75% of ωB97M-V's).", "of_which_eV": {"zero-point": -0.25, "spin–orbit": 0.01}, "dissociation_energy_of_Rh(OMe)3⁻_into_these_in_ωB97M-V_eV": 2.64}, {"ion pair": "e⁻ + Rh(OMe)3 → Rh(OMe)2⁻ (rearranged) + OCH3⁺ (rearranged) + e⁻", "eV": {"ωB97M-V": 7.42, "PBE0-D3(BJ)": 7.81, "r²SCAN-D4": 8.29, "B2GP-PLYP-D3(BJ)": 7.86, "CCSD(T)": 7.8}, "agreement": "They agree on its sign, and span 0.87 eV (12% of ωB97M-V's).", "of_which_eV": {"zero-point": -0.14, "spin–orbit": -0.02}}]}], "notes": ["In ωB97M-V the lowest dissociative ionisation here is e⁻ + Rh(OMe)3 → Rh(OMe)2⁺ (rearranged) + OCH3 + 2 e⁻, at 9.01 eV. It's the lowest in the other methods too.", "In ωB97M-V the lowest dissociative attachment here is e⁻ + Rh(OMe)3 → Rh(OMe)2⁻ (rearranged) + OCH3, at 0.25 eV. It's the lowest in the other methods too.", "Of the thresholds given, the lowest whose ion keeps its own bonds is e⁻ + Rh(OMe)3 → Rh(OMe)2 + OCH3⁻, at 0.56 eV."]}, "structures": [{"species": "Rh(OMe)3", "spin": "singlet", "spins_relaxed": ["singlet", "triplet", "quintet"], "electronic_energies_of_other_low_spins_over_this_one_eV": {"triplet": {"ωB97M-V": 0.38, "PBE0-D3(BJ)": 0.33, "r²SCAN-D4": 0.31, "B2GP-PLYP-D3(BJ)": 0.5}}, "starts_relaxed": {"by the learned potential": 74, "by DFT": 7}, "in_ωB97X-D3(BJ)": {"parts": [{"part": "Rh", "count": 1, "Hirshfeld_charge_e": 0.53}, {"part": "OMe", "count": 3, "distances_Å": {"Rh–O": 1.831}, "Hirshfeld_charge_e": -0.18}], "angles_degrees": {"O–Rh–O": [118]}, "zero_point_energy_eV": 3.432, "atoms_Å": "Rh 0.000 0.000 0.000; C -1.397 2.292 -0.812; O -0.684 1.681 0.244; H -2.292 1.706 -1.088; H -0.763 2.419 -1.708; H -1.725 3.289 -0.472; C 1.404 -0.062 -2.428; O 1.510 -0.169 -1.023; H 2.413 -0.184 -2.858; H 0.749 -0.847 -2.846; H 1.014 0.927 -2.730; C -1.998 -1.655 -1.061; O -1.162 -1.414 0.052; H -1.409 -1.859 -1.973; H -2.616 -2.542 -0.839; H -2.671 -0.800 -1.254"}}, {"species": "Rh(OMe)3⁺", "spin": "doublet", "⟨S²⟩_in_ωB97M-V": 0.76, "spins_relaxed": ["doublet", "quartet", "sextet"], "starts_relaxed": {"by the learned potential": 60, "by DFT": 7}, "in_ωB97X-D3(BJ)": {"parts": [{"part": "Rh", "count": 1, "Hirshfeld_charge_e": 0.84, "Hirshfeld_spin": 0.76}, {"part": "OMe", "count": 2, "distances_Å": {"Rh–O": 1.787}, "Hirshfeld_charge_e": 0.05, "Hirshfeld_spin": 0.07}, {"part": "OMe", "count": 1, "distances_Å": {"Rh–O": 1.785}, "Hirshfeld_charge_e": 0.06, "Hirshfeld_spin": 0.1}], "angles_degrees": {"O–Rh–O": [120]}, "zero_point_energy_eV": 3.43, "atoms_Å": "Rh 0.000 0.000 0.000; C 2.169 1.682 -0.557; O 1.025 1.439 0.271; H 3.050 1.750 0.098; H 2.314 0.861 -1.283; H 2.011 2.630 -1.092; C -0.022 -1.943 2.039; O 0.442 -1.565 0.736; H -0.616 -2.863 1.937; H 0.858 -2.116 2.676; H -0.647 -1.143 2.477; C -1.453 -0.199 -2.384; O -1.480 0.139 -0.991; H -2.221 -0.967 -2.558; H -0.464 -0.598 -2.675; H -1.676 0.709 -2.964"}}, {"species": "Rh(OMe)3⁻", "spin": "doublet", "⟨S²⟩_in_ωB97M-V": 0.76, "spins_relaxed": ["doublet", "quartet"], "starts_relaxed": {"by the learned potential": 56, "by DFT": 6}, "in_ωB97X-D3(BJ)": {"parts": [{"part": "Rh", "count": 1, "Hirshfeld_charge_e": 0.33, "Hirshfeld_spin": 0.8}, {"part": "OMe", "count": 1, "distances_Å": {"Rh–O": 1.98}, "Hirshfeld_charge_e": -0.41, "Hirshfeld_spin": -0.01}, {"part": "OMe", "count": 2, "distances_Å": {"Rh–O": 1.942}, "Hirshfeld_charge_e": -0.46, "Hirshfeld_spin": 0.1}], "angles_degrees": {"O–Rh–O": [97, 167]}, "zero_point_energy_eV": 3.353, "atoms_Å": "Rh 0.000 0.000 0.000; C -1.383 2.364 -0.729; O -0.692 1.823 0.344; H -2.284 1.776 -1.021; H -0.763 2.470 -1.650; H -1.740 3.386 -0.465; C 2.049 1.855 -1.062; O 1.711 0.545 -0.739; H 3.145 2.014 -0.952; H 1.795 2.106 -2.117; H 1.532 2.592 -0.416; C -2.785 -0.358 0.937; O -1.572 -0.958 0.620; H -3.470 -0.308 0.060; H -3.316 -0.942 1.722; H -2.656 0.677 1.312"}}], "notes_on_the_results": {"doubts": ["ωB97M-V is 0.42 eV from CCSD(T) for e⁻ + Rh(OMe)3 → Rh(OMe)2⁻ (rearranged) + OCH3 (and over 0.35 eV for 2 more thresholds), so the main value is unsure.", "CCSD(T) is unsure, since its triples move it by 0.63 eV for e⁻ + Rh(OMe)3 → Rh(OMe)2⁻ (rearranged) + OCH3."]}, "run_times": ["search over shapes, conformers and spins, with the learned potential OrbMol-v2, 2 runs (11 to 16 atoms): 51 to 119 s each on 4 vCPUs (AMD EPYC).", "ωB97X-D3(BJ) relaxations of a neutral species, with its vibrations, and its single points in four functionals and with spin–orbit coupling, and its ions at that structure, its Hartree–Fock orbitals and its dipole in small fields, in PySCF, 2 runs (11 to 16 atoms): 1,378 to 2,656 s each on 8 vCPUs (AMD EPYC).", "CCSD(T) in a quadruple-zeta basis, in PySCF, 6 runs (16 atoms): 983 to 12,681 s each on 32 vCPUs (AMD EPYC, Intel Xeon).", "search over the ions' shapes, conformers and spins, with the learned potential OrbMol-v2, 3 runs (5 to 16 atoms): 34 to 152 s each on 4 vCPUs (AMD EPYC).", "ωB97X-D3(BJ) relaxations of a cation, with its vibrations, and its single points in four functionals and with spin–orbit coupling, in PySCF, 2 runs (11 to 16 atoms): 687 to 1,430 s each on 8 vCPUs (AMD EPYC, Intel Xeon).", "ωB97X-D3(BJ) relaxations of an anion, with its vibrations, and its single points in four functionals and with spin–orbit coupling, in PySCF, 3 runs (11 to 16 atoms): 626 to 2,042 s each on 8 vCPUs (AMD EPYC).", "CCSD(T) in a quadruple-zeta basis, in PySCF, 6 runs (11 atoms): 320 to 2,714 s each on 16 vCPUs (AMD EPYC).", "ωB97X-D3(BJ) relaxations of a neutral species, with a single point in ωB97M-V, in PySCF (11 atoms): 108 s on 4 vCPUs (AMD EPYC).", "ωB97X-D3(BJ) relaxations of a neutral species, with its vibrations, and its single points in four functionals and with spin–orbit coupling, and its ions at that structure, its Hartree–Fock orbitals and its dipole in small fields, in PySCF (5 atoms): 64 s on 4 vCPUs (AMD EPYC).", "CCSD(T) in a quadruple-zeta basis, in PySCF, 3 runs (5 atoms): 11 to 30 s each on 4 vCPUs (AMD EPYC).", "ωB97X-D3(BJ) relaxations of a cation, with its vibrations, and its single points in four functionals and with spin–orbit coupling, in PySCF (5 atoms): 71 s on 4 vCPUs (AMD EPYC).", "ωB97X-D3(BJ) relaxations of an anion, with its vibrations, and its single points in four functionals and with spin–orbit coupling, in PySCF (5 atoms): 70 s on 4 vCPUs (AMD EPYC)."]}